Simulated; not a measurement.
{"material": "amorphous SiO₂/largely crystalline HfO₂ with an oxide layer of 75% Nb and 25% Ga", "family": "dipole layers between amorphous silica and largely crystalline hafnia", "design": {"dopant": "Ga", "codopant": "Nb", "share": 75}, "added_cations_1e14_per_cm2": {"Ga": 1.81, "Nb": 5.44}, "method": "Learned potentials made this structure. NEP89 quenched the two films, and PET-MAD relaxed them, and then, with every mass set to 25 u, melted the middle of the stack at 5000 K, held it at 3200 K for 4.5 ps, cooled it to 1400 K in 9 ps and then to 100 K, and relaxed it. r²SCAN at 500 eV (PAW, Γ point, dipole correction) then relaxed it for up to 12 steps, towards 0.12 eV/Å. Atoms tagged 0 stayed where the potentials put them, and those tagged 2 moved as one body. The undoped stacks' and crystalline oxides' values were calculated beforehand in the DFT code, with the same PAW files. A threshold shift is the vacuum step of a blank, which is the same stack with a layer of HfO₂, less this stack's.", "check_against_measurements": "This method missed its check: for six elements, differences between mean shifts were 0.32 V off, where 0.25 was allowed and predicting no change gives 0.44. That supports a large change's direction, and not its size. The other quantities are unchecked. No measured shift was compared for Ga. No measured shift was compared for Nb.", "limits": "There is no silicon channel, gate metal or fixed charge, and the layer was put at the interface by hand. The potentials have no explicit long-range electrostatics. PET-MAD's energies favour large dipoles more than r²SCAN's do, so it probably exaggerates differences between layers. The slab's free faces can set its gap. The melt's height is fixed by an assumed volume for each oxide, which the added thickness mostly repeats.", "note": "This is one small glass. Its step scatters from glass to glass by 0.6 to 1.2 V, depending on the layer, so only the mean of many is a prediction. A state's shares are as the DFT code divides it among the atoms, and another division would give other shares.", "zero_of_the_shifts": "The blank only adds HfO₂ to HfO₂, which should shift nothing, yet its vacuum step lies 0.26 ± 0.05 V from that of the stack with no layer, for an unknown cause. So the zero of these shifts is unsure by about that much, and those from the blank were mostly more negative than the measured ones. This layer's mean shift is negative from the blank and positive from the stack with no layer, so the calculation doesn't show which way it moves a threshold.", "threshold_shift_of_all_cells_V": {"mean": -0.053, "standard_error": 0.064, "cells": 125, "mean_from_the_stack_with_no_layer": 0.201}, "r2SCAN": {"vacuum_step_hafnia_less_silica_eV": -1.348, "slab_gap_eV": 3.325, "highest_filled_state_shares": {"O": 0.95, "Si": 0.0, "Hf": 0.05, "Nb": 0.0, "Ga": 0.0}, "lowest_empty_state_shares": {"O": 0.31, "Si": 0.0, "Hf": 0.06, "Nb": 0.63, "Ga": 0.0}, "threshold_shift_V": 0.574, "largest_force_left_eV_per_angstrom": 0.106, "dopants": {"Ga": {"effective_coordination_number": 4.3, "oxygen_bond_angstrom": 1.885, "share_of_its_oxygens_on_Si": 0.33, "share_of_its_oxygens_on_Hf": 0.11}, "Nb": {"effective_coordination_number": 4.97, "oxygen_bond_angstrom": 1.938, "share_of_its_oxygens_on_Si": 0.21, "share_of_its_oxygens_on_Hf": 0.66}}, "Si_O_Si_bridges": 43, "oxygens_on_one_Si": 10, "O_O_bonds": 0}, "structure_from_the_learned_potentials": {"cell_angstrom": [10.5, 10.5, 30.0], "elements": "O O O O O O Si O O O O Si O Si O O O O O O Si Si O O O Si O O Si Si O O Si O O O Si Si O O O Si O Si O Si O O O O O Si Si Si O O Si Si O Si O Si O Si O O O Si O O O Si O O O Hf O O O Hf Hf Hf O O O Hf Hf O O O O O O O O O O O Hf O O Hf O Hf O Hf O O Hf Hf O O Hf O O Hf Hf Hf O O O O O Hf Hf Hf O O O O O O Hf O O O Hf Hf O O Hf Hf O O Nb O Ga O Ga Nb O O O Nb O O O Nb O O O Nb O O O O O Nb O O", "tags": "10001101011011010100010001101011110100110100101110011000110110110010001012112222121121221212222111111221211221212112211222212111121221121112221211111111111111111111111111", "positions_angstrom": [[10.282, 5.097, 12.958], [0.661, 9.747, 8.407], [6.392, 0.08, 6.142], [7.056, 6.276, 8.032], [8.795, 8.682, 12.75], [6.668, 4.678, 10.18], [3.548, 4.322, 8.654], [1.017, 0.65, 13.15], [1.014, 5.761, 5.784], [2.168, 8.698, 10.361], [5.552, 6.823, 16.042], [2.032, 4.522, 6.083], [3.663, 7.114, 11.843], [6.38, 9.349, 10.145], [0.21, 8.219, 6.289], [8.579, 1.998, 9.648], [8.786, 9.761, 7.132], [3.633, 5.329, 9.914], [6.623, 9.384, 8.556], [3.448, 2.837, 9.301], [7.683, 5.137, 8.963], [3.5, 8.622, 11.301], [4.848, 4.446, 7.684], [6.923, 8.059, 6.207], [3.56, 4.6, 5.431], [10.275, 6.296, 9.779], [5.08, 4.899, 12.134], [0.083, 6.417, 8.196], [1.635, 10.059, 9.648], [8.781, 2.547, 8.156], [7.34, 8.148, 10.698], [2.475, 4.832, 12.345], [2.352, 10.374, 13.628], [3.257, 9.688, 12.482], [0.452, 0.403, 6.029], [0.756, 2.951, 11.825], [10.4, 6.648, 6.585], [6.131, 1.59, 6.709], [0.799, 5.274, 10.485], [9.952, 4.364, 15.46], [1.228, 3.154, 5.634], [0.925, 4.541, 11.934], [7.602, 1.926, 7.269], [0.953, 1.858, 6.595], [10.138, 7.663, 10.627], [5.069, 4.354, 6.078], [8.806, 5.708, 9.96], [4.865, 9.009, 10.528], [7.664, 3.883, 12.625], [2.431, 1.623, 7.204], [10.278, 2.245, 7.649], [0.351, 1.4, 11.903], [8.382, 0.805, 10.723], [3.51, 1.493, 8.397], [5.62, 2.829, 5.758], [5.017, 1.381, 7.863], [5.405, 8.432, 15.948], [6.676, 4.925, 11.824], [8.871, 6.285, 6.099], [3.706, 5.526, 11.536], [0.949, 0.676, 10.583], [7.275, 6.494, 6.44], [7.296, 6.206, 12.718], [8.88, 8.541, 11.15], [2.263, 4.556, 7.695], [8.531, 4.134, 8.024], [6.822, 0.31, 10.808], [10.399, 9.663, 6.961], [6.222, 5.468, 5.685], [3.064, 0.186, 9.206], [1.798, 9.204, 14.594], [7.186, 9.444, 7.021], [0.548, 4.815, 17.672], [4.022, 10.21, 24.557], [5.73, 0.823, 18.969], [9.269, 8.278, 20.342], [9.258, 2.564, 22.555], [7.518, 7.77, 24.511], [7.524, 10.213, 24.559], [5.769, 3.811, 24.139], [5.912, 2.28, 20.417], [7.521, 1.153, 23.034], [3.866, 9.006, 16.05], [7.658, 1.274, 20.867], [4.019, 2.517, 24.506], [0.489, 0.241, 18.708], [4.024, 6.398, 23.033], [9.271, 0.034, 22.745], [8.063, 1.482, 17.136], [4.018, 4.961, 24.565], [0.435, 6.661, 20.886], [2.264, 2.557, 22.554], [0.524, 4.957, 24.569], [9.266, 7.811, 22.554], [5.773, 0.034, 22.742], [9.122, 4.383, 19.138], [5.621, 6.519, 18.964], [8.386, 6.663, 14.907], [2.174, 2.342, 20.473], [0.8, 9.865, 17.002], [6.787, 3.66, 17.951], [5.774, 9.062, 24.131], [5.767, 2.561, 22.551], [5.974, 4.913, 16.406], [7.519, 4.962, 24.569], [9.262, 2.667, 20.446], [2.46, 4.053, 19.48], [0.514, 2.515, 24.509], [9.268, 3.812, 24.143], [5.727, 7.897, 20.463], [5.773, 5.282, 22.749], [4.2, 4.82, 17.435], [7.521, 6.401, 23.039], [3.945, 6.63, 20.896], [2.105, 3.477, 15.617], [2.275, 9.059, 24.132], [0.525, 6.395, 23.036], [7.434, 10.397, 18.172], [2.416, 0.886, 19.071], [2.28, 7.806, 22.547], [7.514, 2.519, 24.512], [4.028, 7.768, 24.505], [9.272, 5.285, 22.757], [2.374, 8.057, 20.238], [4.021, 1.148, 23.031], [8.74, 3.357, 17.179], [0.453, 3.863, 20.78], [5.808, 9.31, 17.349], [0.444, 1.312, 20.905], [0.529, 7.766, 24.503], [5.131, 4.156, 19.982], [2.272, 5.279, 22.746], [9.272, 9.064, 24.137], [4.028, 1.672, 20.974], [7.257, 8.961, 19.896], [0.522, 10.206, 24.562], [7.186, 5.149, 19.426], [4.057, 10.267, 18.174], [7.455, 3.691, 20.754], [2.269, 0.031, 22.743], [0.52, 1.147, 23.036], [2.27, 3.811, 24.139], [0.7, 9.158, 20.205], [5.774, 7.81, 22.547], [3.908, 5.336, 19.149], [7.542, 6.612, 20.88], [7.488, 7.859, 13.696], [10.069, 2.109, 18.563], [1.195, 5.055, 15.963], [1.927, 8.374, 16.288], [9.224, 1.308, 12.017], [7.788, 5.742, 17.364], [4.994, 3.594, 15.176], [3.598, 2.442, 15.485], [2.306, 6.536, 15.896], [9.182, 10.02, 19.16], [8.224, 8.903, 16.9], [0.562, 5.244, 19.471], [3.301, 1.051, 14.239], [9.552, 7.068, 18.779], [6.242, 8.82, 14.602], [8.929, 7.261, 16.874], [0.122, 7.409, 16.253], [9.132, 9.924, 10.323], [2.664, 8.714, 18.211], [7.591, 4.01, 15.381], [3.917, 1.389, 16.952], [8.64, 4.906, 14.009], [4.176, 9.164, 20.106], [2.176, 6.419, 19.04]]}, "structure_after_r2SCAN": {"cell_angstrom": [10.5, 10.5, 30.0], "elements": "O O O O O O Si O O O O Si O Si O O O O O O Si Si O O O Si O O Si Si O O Si O O O Si Si O O O Si O Si O Si O O O O O Si Si Si O O Si Si O Si O Si O Si O O O Si O O O Si O O O Hf O O O Hf Hf Hf O O O Hf Hf O O O O O O O O O O O Hf O O Hf O Hf O Hf O O Hf Hf O O Hf O O Hf Hf Hf O O O O O Hf Hf Hf O O O O O O Hf O O O Hf Hf O O Hf Hf O O Nb O Ga O Ga Nb O O O Nb O O O Nb O O O Nb O O O O O Nb O O", "tags": "10001101011011010100010001101011110100110100101110011000110110110010001012112222121121221212222111111221211221212112211222212111121221121112221211111111111111111111111111", "positions_angstrom": [[10.335, 4.935, 12.854], [0.661, 9.747, 8.407], [6.392, 0.08, 6.142], [7.056, 6.276, 8.032], [8.875, 8.54, 12.741], [6.656, 4.585, 10.106], [3.548, 4.322, 8.654], [1.054, 0.586, 13.223], [1.014, 5.761, 5.784], [2.264, 8.554, 10.195], [5.609, 6.504, 15.854], [2.032, 4.522, 6.083], [3.724, 7.069, 11.848], [6.435, 9.32, 10.148], [0.21, 8.219, 6.289], [8.61, 1.959, 9.645], [8.786, 9.761, 7.132], [3.65, 5.348, 9.891], [6.623, 9.384, 8.556], [3.448, 2.837, 9.301], [7.683, 5.137, 8.963], [3.545, 8.537, 11.208], [4.848, 4.446, 7.684], [6.923, 8.059, 6.207], [3.56, 4.6, 5.431], [10.286, 6.24, 9.767], [5.093, 4.799, 12.088], [0.083, 6.417, 8.196], [1.682, 9.963, 9.622], [8.781, 2.547, 8.156], [7.397, 8.111, 10.683], [2.495, 4.796, 12.282], [2.411, 10.262, 13.552], [3.217, 9.661, 12.304], [0.452, 0.403, 6.029], [0.891, 2.818, 11.738], [10.4, 6.648, 6.585], [6.131, 1.59, 6.709], [0.791, 5.146, 10.393], [10.04, 4.013, 15.286], [1.228, 3.154, 5.634], [0.988, 4.413, 11.831], [7.602, 1.926, 7.269], [0.953, 1.858, 6.595], [10.208, 7.61, 10.618], [5.069, 4.354, 6.078], [8.793, 5.707, 9.972], [4.926, 8.946, 10.496], [7.657, 3.679, 12.484], [2.431, 1.623, 7.204], [10.278, 2.245, 7.649], [0.424, 1.29, 11.922], [8.432, 0.771, 10.728], [3.51, 1.493, 8.397], [5.62, 2.829, 5.758], [5.017, 1.381, 7.863], [5.498, 8.112, 15.798], [6.679, 4.771, 11.745], [8.871, 6.285, 6.099], [3.745, 5.488, 11.513], [0.997, 0.472, 10.663], [7.275, 6.494, 6.44], [7.366, 6.015, 12.596], [8.941, 8.482, 11.138], [2.263, 4.556, 7.695], [8.531, 4.134, 8.024], [6.875, 0.269, 10.832], [10.399, 9.663, 6.961], [6.222, 5.468, 5.685], [3.064, 0.186, 9.206], [1.959, 9.002, 14.458], [7.186, 9.444, 7.021], [0.911, 4.421, 17.445], [4.218, 9.755, 24.297], [5.894, 0.436, 18.724], [9.424, 7.856, 20.131], [9.455, 2.109, 22.295], [7.715, 7.315, 24.251], [7.721, 9.758, 24.3], [5.966, 3.356, 23.879], [6.089, 1.866, 20.182], [7.717, 0.698, 22.774], [3.977, 8.752, 15.993], [7.831, 0.82, 20.599], [4.216, 2.062, 24.246], [0.712, -0.342, 18.47], [4.221, 5.942, 22.774], [9.468, -0.422, 22.486], [8.175, 1.057, 16.9], [4.215, 4.506, 24.305], [0.693, 6.196, 20.632], [2.461, 2.102, 22.294], [0.721, 4.502, 24.309], [9.463, 7.356, 22.294], [5.97, -0.421, 22.482], [9.339, 3.934, 18.791], [5.8, 6.079, 18.703], [8.445, 6.367, 14.758], [2.34, 1.917, 20.223], [0.564, 9.194, 16.753], [6.987, 3.332, 17.668], [5.97, 8.608, 23.872], [5.964, 2.106, 22.291], [6.116, 4.61, 16.192], [7.716, 4.507, 24.309], [9.47, 2.172, 20.144], [2.663, 3.7, 19.359], [0.711, 2.06, 24.25], [9.465, 3.357, 23.884], [5.888, 7.472, 20.197], [5.969, 4.827, 22.49], [4.355, 4.305, 17.203], [7.718, 5.946, 22.779], [4.143, 6.188, 20.656], [2.251, 3.337, 15.314], [2.472, 8.604, 23.872], [0.722, 5.94, 22.777], [7.612, 9.978, 17.986], [2.554, 0.548, 18.772], [2.477, 7.351, 22.287], [7.71, 2.064, 24.252], [4.225, 7.313, 24.245], [9.469, 4.83, 22.497], [2.537, 7.635, 20.029], [4.218, 0.693, 22.772], [8.879, 2.885, 16.889], [0.612, 3.393, 20.503], [5.971, 8.918, 17.192], [0.644, 0.855, 20.663], [0.726, 7.31, 24.244], [5.341, 3.738, 19.742], [2.469, 4.824, 22.487], [9.469, 8.609, 23.877], [4.204, 1.224, 20.713], [7.427, 8.533, 19.675], [0.719, 9.751, 24.303], [7.418, 4.727, 19.182], [4.207, 9.974, 17.901], [7.686, 3.244, 20.468], [2.466, -0.424, 22.483], [0.717, 0.692, 22.776], [2.467, 3.356, 23.88], [0.851, 8.714, 20.071], [5.97, 7.355, 22.287], [4.112, 4.929, 18.909], [7.756, 6.19, 20.618], [7.57, 7.625, 13.594], [10.275, 1.586, 18.302], [1.262, 4.893, 15.689], [2.018, 8.037, 16.083], [9.293, 1.264, 12.02], [7.921, 5.522, 17.174], [5.169, 3.354, 14.888], [3.742, 2.3, 15.354], [2.573, 6.286, 15.695], [9.361, 9.606, 18.995], [8.382, 8.531, 16.668], [0.796, 4.798, 19.21], [3.422, 0.871, 14.164], [9.812, 6.696, 18.542], [6.276, 8.551, 14.448], [9.141, 6.913, 16.685], [0.31, 6.737, 15.856], [9.168, 9.88, 10.333], [2.579, 8.559, 18.03], [7.709, 3.678, 15.194], [4.078, 1.17, 16.792], [8.704, 4.648, 13.854], [4.339, 8.706, 19.814], [2.437, 6.071, 18.752]]}, "run_times": ["melt and quench of 2 cells with the learned potential PET-MAD, 64 runs (170 atoms): 2,083 to 6,668 s each on 4 vCPUs (AMD EPYC, Intel Xeon).", "r²SCAN relaxation, 128 runs (170 atoms): 102 to 1,479 s each on 16 vCPUs (AMD EPYC, Intel Xeon).", "HSE06 single point, 4 runs (170 atoms): 487 to 857 s each on 16 vCPUs (AMD EPYC, Intel Xeon)."]}